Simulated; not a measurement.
{"formula": "LaCo2GaC", "space_group": "Cmcm", "property": "magnetic moments under pressure", "method": {"name": "r²SCAN, from cells of slightly less and more volume with the shape and atoms relaxed, at 0 K", "program": "dft", "known_error": "In our tests of r²SCAN on three strongly magnetic metals, the net moment's fall with pressure was within 12% of the measured one in two of them, but three times too small in YFe₂, and in 29 crystals whose d ln m/d ln V was 1 or more, another meta-GGA found no magnetic order in half, and typically differed by a factor of two in the rest."}, "notes": ["The remaining notes are on the crystal's structure and ground state.", "r²SCAN puts the magnetic metals Cr, Fe and Co too low in energy beside many of their compounds, so one that has been made can seem unstable, most of all where that element is among its competing phases.", "r²SCAN can give a metal moments that are too large, or that the real one lacks, and can choose the wrong order."], "caution": "Some of these results are doubtful; see the notes after them.", "values": {"log_moment_slope_with_log_volume": 7.04, "hydrostatic_bulk_modulus_GPa": 90.8}, "structure": {"cell": {"a": 4.116, "b": 10.789, "c": 6.831}, "sites": [["La", "4c", 0, 0.4408, 0.25], ["Co", "8f", 0, 0.1576, 0.0692], ["Ga", "4c", 0, 0.7257, 0.25], ["C", "4a", 0, 0, 0]], "relaxed_in": "r²SCAN", "starting_structure": "a calculated one from the Alexandria database"}, "ground_state": {"method": "r²SCAN", "program": "dft", "energy_above_hull_meV_per_atom": 136, "magnetic_order": "antiferromagnetic"}, "notes_on_the_results": {"notes": ["With 2% less and more volume (steps of 0.02 in ln V), and the shape and atoms relaxed, in the same magnetic order, the pressure changes by +1.96 and −1.67 GPa, which is a bulk modulus of 90.8 GPa. Each 1% of volume changes a by 0.42%, b by 0.37% and c by 0.21%.", "The integral of the spin density's size, which is 0.53 μB per atom, changes by −14.94% when squeezed and by +13.23% when stretched, so d ln m/d ln V is 7.04.", "Its elastic constants didn't settle whether the structure is mechanically stable, and these results are for it with its symmetry kept."]}, "run_times": {"this_property": ["r²SCAN relaxation in a fixed cell, 6 runs (20 atoms, 288 k-points, spin-polarised): from 63 s to 2.4 min (both of those: 5 steps) on 16 vCPUs (Intel Xeon), summing to 10 min."]}}